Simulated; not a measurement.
{"formula": "AgSnAsS4", "space_group": "Imma", "property": "Bader charges", "method": {"name": "r²SCAN, with Bader's analysis of the density", "program": "our DFT code", "known_error": "In our tests on over 100 crystals, our DFT code's and VASP's mean charges of an element differed by 0.01 e in the median, and by about 0.3 e at most, in perchlorates, where our DFT code's match a calculation with all the electrons."}, "notes": ["Sites are numbered by element in the order of the structure's list, and are given only where an element's atoms differ by 0.05 e or more.", "A Bader charge is not an oxidation state: in a salt it's usually smaller, and in an alloy it also counts how the atoms share the space.", "Our own script averages the atoms' charges, and gives any maximum of the density on a bond between two like atoms of a non-metal or metalloid to those atoms.", "The values leave out spin–orbit coupling.", "The remaining notes are on the crystal's structure and ground state.", "r²SCAN puts Cu's and Ag's filled d levels too high, so such a compound's gap is typically 0.6 to 1.1 eV too narrow, and can close."], "values": {"mean_charges_e": {"Ag": 0.48, "Sn": 1.69, "As": 0.94, "S": -0.78}, "charges_of_unlike_sites_e": {"S1": -0.74, "S2": -0.81}, "mean_basin_volumes_Å3": {"Ag": 22.2, "Sn": 15.0, "As": 16.0, "S": 25.5}}, "structure": {"cell": {"a": 7.584, "b": 7.677, "c": 10.659}, "sites": [["Ag", "4e", 0, 0.25, 0.6339], ["Sn", "4a", 0, 0, 0], ["As", "4c", 0.25, 0.25, 0.25], ["S", "8h", 0, 0.0196, 0.2384], ["S", "8i", 0.2315, 0.25, 0.0051]], "relaxed_in": "r²SCAN", "starting_structure": "a calculated one from the Alexandria database"}, "ground_state": {"method": "r²SCAN", "program": "our DFT code", "energy_above_hull_meV_per_atom": 53, "magnetic_order": "none"}, "run_times": {"this_property": ["Our DFT code, r²SCAN single point with Bader charges (14 atoms, 5×5×5 k-mesh): 24 s on 4 vCPUs (AMD EPYC)."]}}